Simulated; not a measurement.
{"molecule": "As(NMe2)3", "what": "The cross section and rate for the ionisation of tris(dimethylamino)arsine by electrons, with its polarisability, in the gas", "formula": "C6H18AsN3", "ligands": {"NMe2": "dimethylamido"}, "about": "Each species is calculated as one molecule in vacuum, in its lowest form found. Molecules are chosen to fill series, and some have never been made.", "series": ["The ions of M(NMe2)3, in the gas", "The ions of AsX3, in the gas", "The ions of AsH₃₋ₙ(NMe2)ₙ, in the gas", "The ions of As(NMe2)ₙ, in the gas"], "method": {"structure": "The lowest form found of the neutral, a singlet, from starts that the learned potential OrbMol-v2 proposed. It was relaxed in ωB97X-D3(BJ), in PySCF.", "cross_section": "The binary-encounter-Bethe (BEB) model of Kim and Rudd (Phys. Rev. A 50, 3954), a formula with no fitted constant, on the binding and kinetic energies of Hartree–Fock orbitals from PySCF 2.15.1. Those are in def2-TZVP. The level with the largest share (99%) of the orbital that ωB97X-D3(BJ)'s ion lacks is moved to ωB97M-V's vertical ionisation energy, as is any that lies above that, and the others keep Hartree–Fock's energies, which are often too deep. The rates depend strongly on those levels, so they're rougher than the peak. It's the total over all the ions that a collision gives, but leaves out excitation followed by autoionisation. Orbitals of like energies are listed together. Atoms beyond Ne have that basis uncontracted, and SBKJC core potentials, after Huo and Kim (Chem. Phys. Lett. 319, 576). Ionisation from those cores is left out.", "on_G₀W₀'s_levels": "The same sum, on ωB97X-D3(BJ)'s orbitals in that basis, with their binding energies from PySCF's G₀W₀ (density-fitted, by analytic continuation), and with no level moved. Each estimates a band of the photoelectron spectrum, without spin–orbit coupling, though beyond about 20 eV a real band often breaks up into satellites. Levels that DFT puts deeper than 40 eV only keep DFT's energies, and are marked so. A level's make-up is Löwdin's, in the free atoms' orbitals.", "dipole_and_polarisability": "ωB97M-V without its VV10 term, in PySCF, with all electrons in x2c-TZVPPall and diffuse functions. The polarisability is the electronic part alone, from the dipole in small static fields."}, "checks_against_measurements": ["On 13 measured peak cross sections of main-group molecules (etchants, CO2 and halides of Si, Ga, Ge and Sn), BEB on Hartree–Fock's levels is off by a mean of 1.54 Å² (20.6%), and it misses the limits that were set beforehand (20% in values, 50% in their differences, and 85% of those with the right sign). Its mean signed error is -9.8%, and its largest is 3.71 Å². Its differences between related molecules are 38% off, and 10 of the 11 that are clearly not zero have the right sign. On those 13, BEB on G₀W₀'s levels is off by 22.7%, and misses the limits too. On 7 more (alcohols, oxides of nitrogen and C2H2), which are too few to judge, the two are off by 12.5% and 20.6%, or 16.1% and 19.5% with a rough value for SiMe4.", "The rates, and the cross sections away from the peak, aren't checked.", "On 240 measured photoelectron bands up to 20 eV, of 50 small closed-shell molecules with no metal (matched in order), G₀W₀ is off by a mean of 0.24 eV (1.6%) and at most 1.0 eV, which passes the limit of 3% that was set beforehand. On 58 measured first bands of closed shells, many with heavy atoms, G₀W₀ is off by a mean of 0.15 eV (1.3%) and at most 0.5 eV, which passes the limit of 3% that was set beforehand. Radicals' aren't checked.", "On 16 measured polarisabilities (of hydrides, halides, three metallocenes and OsO4), ωB97M-V is off by a mean of 0.31 Å³ (3.6%), which passes the limit of 6% that was set beforehand, as do its trends. It had no case like this one, so this counts as unchecked."], "vertical_ionisation_energy_eV": {"ωB97M-V": 7.66, "PBE0-D3(BJ)": 7.29, "r²SCAN-D4": 7.04, "B2GP-PLYP-D3(BJ)": 7.47, "CCSD(T)": 7.61}, "Hartree–Fock_orbitals_[binding_eV,kinetic_eV,electrons]": [[8.8, 34.4, 2], [9.0, 44.4, 2, "moved to the ionisation energy"], [10.2, 40.6, 2], [11.1, 32.0, 2], [12.5, 37.9, 2], [13.1, 35.6, 2], [13.7, 33.6, 4], [14.0, 32.9, 2], [14.5, 27.8, 4], [14.7, 26.8, 2], [15.2, 26.5, 2], [15.7, 35.8, 2], [16.1, 32.0, 4], [16.6, 28.7, 4], [17.1, 25.9, 2], [17.4, 29.5, 2], [17.5, 26.3, 2], [19.8, 32.4, 2], [22.5, 38.5, 4], [24.5, 28.9, 2], [25.7, 36.8, 6], [32.1, 47.1, 4], [33.1, 42.3, 2], [305.9, 436.0, 12], [422.8, 601.9, 6]], "BEB_cross_section_Å²": {"8 eV": 0.0645, "10 eV": 0.676, "12 eV": 1.69, "15 eV": 3.81, "20 eV": 9.3, "30 eV": 17.9, "50 eV": 25.1, "70 eV": 26.7, "100 eV": 26.1, "200 eV": 20.7, "500 eV": 12.1, "1000 eV": 7.33}, "its_peak": {"eV": 75, "Å²": 26.8}, "BEB_rate_coefficient_for_Maxwellian_electrons_m³_per_s": {"kT = 2 eV": {"value": 9.5e-16, "with_the_methods'_highest_and_lowest_ionisation_energies": [9.5e-16, 1.2e-15]}, "kT = 3 eV": {"value": 6.2e-15, "with_the_methods'_highest_and_lowest_ionisation_energies": [6.2e-15, 7e-15]}, "kT = 5 eV": {"value": 3.6e-14, "with_the_methods'_highest_and_lowest_ionisation_energies": [3.6e-14, 3.8e-14]}, "kT = 10 eV": {"value": 1.8e-13, "with_the_methods'_highest_and_lowest_ionisation_energies": [1.8e-13, 1.9e-13]}}, "on_G₀W₀'s_levels": {"G₀W₀_levels_[binding_eV,kinetic_eV,electrons,make-up]": [[7.9, 45.6, 2, "76% N 2p"], [8.0, 39.0, 2, "57% N 2p"], [9.0, 41.5, 2, "62% N 2p"], [10.2, 30.4, 2, "36% As 4p, 29% N 2p"], [11.6, 38.4, 2, "39% N 2p, 25% C 2p"], [12.2, 36.1, 2, "34% C 2p, 28% N 2p"], [12.8, 33.9, 4, "52% C 2p, 34% H 1s"], [13.1, 33.2, 2, "53% C 2p, 34% H 1s"], [13.6, 28.5, 4, "59% C 2p, 38% H 1s"], [13.9, 27.4, 2, "59% C 2p, 37% H 1s"], [14.2, 26.9, 2, "50% C 2p, 32% H 1s"], [14.5, 36.9, 2, "49% C 2p, 30% N 2p"], [14.9, 31.3, 4, "52% C 2p, 24% H 1s"], [15.3, 30.3, 4, "49% C 2p, 22% N 2p"], [15.7, 26.2, 2, "48% C 2p, 23% H 1s"], [16.0, 26.8, 2, "44% C 2p, 27% N 2p"], [16.0, 30.2, 2, "40% C 2p, 29% N 2p"], [18.0, 34.7, 2, "28% C 2p, 24% H 1s"], [20.0, 39.6, 4, "31% H 1s, 24% C 2s"], [21.5, 28.1, 2, "30% N 2p, 23% As 4s"], [22.7, 37.9, 6, "47% C 2s, 31% H 1s"], [27.2, 47.8, 4, "44% N 2s, 25% C 2s"], [28.0, 42.0, 2, "44% N 2s, 20% C 2s"], [279.9, 435.5, 12, "99% C 1s", "DFT's"], [391.7, 601.4, 6, "100% N 1s", "DFT's"]], "BEB_cross_section_Å²": {"8 eV": 0.0215, "10 eV": 0.93, "12 eV": 2.22, "15 eV": 5.11, "20 eV": 11.8, "30 eV": 21.4, "50 eV": 29.0, "70 eV": 30.4, "100 eV": 29.4, "200 eV": 23.0, "500 eV": 13.4, "1000 eV": 8.07}, "its_peak": {"eV": 72, "Å²": 30.4}, "BEB_rate_coefficient_for_Maxwellian_electrons_m³_per_s": {"kT = 2 eV": 1.2e-15, "kT = 3 eV": 8e-15, "kT = 5 eV": 4.5e-14, "kT = 10 eV": 2.2e-13}, "agreement": "Its first level, at 7.88 eV, is 3% above ωB97M-V's vertical ionisation energy. Its peak is 14% above that on Hartree–Fock's levels, and its rate at kT = 3 eV is 30% above theirs."}, "in_ωB97M-V": {"dipole_moment_D": 0.48, "mean_polarisability_Å³": 20.1}, "atoms_in_ωB97X-D3(BJ)_Å": "As 0.000 0.000 0.000; C -2.435 -0.618 1.185; N -1.615 0.512 0.767; C -1.456 1.477 1.848; H -2.527 -1.345 0.366; H -3.445 -0.261 1.448; H -2.024 -1.146 2.071; H -1.006 1.034 2.761; H -2.445 1.881 2.126; H -0.820 2.311 1.523; C -1.829 -0.361 -2.211; N -0.756 -0.907 -1.406; C 0.131 -1.793 -2.133; H -1.456 0.207 -3.086; H -2.452 0.308 -1.602; H -2.472 -1.176 -2.592; H -0.423 -2.669 -2.517; H 0.615 -1.298 -3.000; H 0.926 -2.164 -1.467; C 1.836 1.862 -0.972; N 0.451 1.680 -0.586; C -0.473 2.544 -1.292; H 2.007 1.681 -2.053; H 2.170 2.892 -0.751; H 2.481 1.171 -0.407; H -1.500 2.345 -0.959; H -0.426 2.407 -2.391; H -0.241 3.604 -1.079", "run_times": ["ωB97X-D3(BJ) relaxations of a neutral species, with its vibrations, and its single points in four functionals and with spin–orbit coupling, and its ions at that structure, its Hartree–Fock orbitals and its dipole in small fields, in PySCF (28 atoms): 1,308 s on 16 vCPUs (Intel Xeon).", "ωB97X-D3(BJ) single points of a neutral and its cation, with the neutral's Hartree–Fock orbitals and G0W0 levels, in PySCF (28 atoms): 344 s on 16 vCPUs (Intel Xeon)."]}